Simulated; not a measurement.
{"material": "amorphous Si₇₈Al₂₂ oxynitride with 64% N", "nominal_atomic_percent": {"Al": 9.05, "N": 37.68, "O": 21.2, "Si": 32.07}, "how_its_cells_were_made": "The learned potential PET-MAD-S 1.6 cooled 6 melts of about 99 atoms (starting temperature 3800 to 4400 K) at 85 to 97 K/ps, with its pressure corrected to DFT's, to 45% of their starting temperature, and then to 300 K in a few ps. VASP, in r²SCAN+rVV10 without spin, then relaxed each glass's atoms and volume at 0 K. Springs kept the hot anions from pairing. So fast a quench leaves more disorder than a real glass has, and the composition may really crystallise or unmix.", "cell": "Number 1 of 6. One cell's values scatter about the glass's.", "atoms_in_the_cell": {"Al": 9, "N": 37, "O": 20, "Si": 31}, "structure": {"method": "A learned potential's quench, last relaxed in r²SCAN+rVV10 by our DFT code.", "cubic_cell_side_angstrom": 10.351, "positions_angstrom": {"Al": [[6.17, 4.36, 0.2], [4.41, 0.47, 1.09], [3.69, 0.26, 3.86], [6.46, 7.79, 6.51], [9.18, 7.52, 6.24], [7.55, 10.1, 1.9], [5.34, 8.65, 3.08], [5.73, 0.55, 6.33], [7.71, 2.61, 5.69]], "N": [[2.86, 3.18, 5.38], [6.0, 0.63, 1.93], [5.53, 9.22, 7.35], [6.43, 1.12, 8.32], [8.83, 0.56, 0.91], [5.4, 10.16, 4.51], [0.81, 7.06, 9.26], [3.53, 0.64, 7.03], [4.34, 4.72, 0.74], [5.34, 4.5, 4.47], [9.04, 8.21, 0.18], [6.96, 9.28, 9.93], [5.69, 2.52, 6.26], [1.59, 3.46, 1.01], [0.69, 1.21, 6.5], [9.25, 0.2, 8.5], [0.04, 5.71, 0.84], [9.87, 2.65, 9.74], [0.62, 4.64, 3.58], [9.78, 9.23, 5.59], [9.02, 5.1, 8.78], [6.34, 4.51, 8.53], [4.84, 6.81, 3.25], [7.99, 5.55, 3.73], [8.19, 2.73, 7.49], [1.01, 8.61, 1.44], [7.82, 7.14, 7.49], [3.74, 9.47, 2.33], [1.83, 1.61, 9.0], [7.53, 8.14, 4.95], [2.88, 5.9, 5.05], [7.67, 0.63, 6.05], [7.0, 8.14, 2.13], [1.67, 8.04, 3.75], [2.16, 0.55, 4.66], [4.28, 0.09, 9.66], [7.5, 3.04, 10.31]], "O": [[9.02, 3.56, 5.11], [9.38, 7.75, 3.05], [3.22, 8.14, 8.16], [1.19, 9.53, 8.36], [9.89, 6.12, 5.52], [0.05, 10.3, 3.46], [7.83, 0.19, 3.61], [5.25, 6.7, 6.05], [1.3, 4.38, 8.89], [6.92, 6.38, 10.11], [9.43, 3.21, 1.96], [3.14, 4.49, 2.85], [4.59, 1.97, 3.83], [7.03, 2.62, 3.88], [1.24, 7.54, 6.61], [3.02, 6.93, 1.43], [3.69, 2.03, 1.3], [4.36, 2.69, 8.66], [3.39, 8.56, 5.62], [6.52, 4.46, 1.93]], "Si": [[7.5, 5.84, 8.52], [4.62, 6.02, 4.77], [4.07, 5.84, 2.01], [2.2, 7.45, 5.26], [8.83, 2.28, 0.73], [6.75, 4.32, 3.45], [0.57, 0.65, 8.14], [9.48, 4.96, 4.51], [0.19, 7.44, 0.5], [5.78, 10.03, 8.96], [0.21, 5.47, 9.41], [8.71, 9.82, 9.96], [8.04, 1.07, 7.68], [7.39, 7.81, 0.41], [0.32, 4.31, 1.86], [8.24, 9.75, 5.01], [2.51, 8.26, 2.21], [3.83, 9.18, 7.06], [0.56, 0.09, 5.08], [5.89, 2.9, 8.0], [3.25, 3.55, 1.34], [4.6, 3.1, 5.08], [7.88, 7.27, 3.47], [6.15, 1.13, 3.51], [0.29, 8.75, 3.01], [1.15, 2.98, 9.76], [1.6, 8.0, 8.15], [2.19, 4.51, 4.31], [2.32, 1.58, 5.98], [8.54, 3.47, 8.97], [3.5, 1.29, 8.7]]}}, "density": {"method": "The volume that VASP's r²SCAN+rVV10 gave after the learned potential's quench.", "known_error": "It was 4% from the measured density (root mean square) in 45 oxide glasses and dense films.", "g_per_cm3": 2.92}, "thermal_conductivity": {"method": "Calculated by the harmonic theory of Allen and Feldman, in r²SCAN+rVV10 without spin, by our plane-wave PAW DFT code. That relaxed the cell's atoms again at its volume, to 0.003 eV/Å, and found its force constants by perturbation theory, at 500 eV and Γ. They were interpolated to 4×4×4 wavevectors, with the long-ranged forces of the Born charges. A mode's diffusivity sums its couplings to the others by the heat flux, and we gave that sum's delta function a Gaussian's standard deviation of 1.8 meV, which is four spacings of the lower half of the modes. The modes have Bose–Einstein statistics, and the structure is frozen at every temperature. Anharmonicity, the long free paths of sound waves, any electrons' heat and a film's interfaces are left out.", "known_error": "It usually reads low, and it failed its check on films. For about 55 bulk oxide glasses at room temperature, it gave a median 0.8 of the measured value, and 0.65 to 1.1 for eight in ten. About a quarter of those were measured as diffusivities, which we multiplied by our own heat capacities. For 19 oxide and nitride films the median was 0.8 too, but that range was 0.5 to 1.6, and it predicted the changes between one laboratory's films no better than assuming none. In–Zn and In–Ga–Zn oxides read 0.45 to 0.75, and no oxide of Hf or Zr could be checked. Other temperatures are nearly unchecked, and the cold values can be much lower still, as Si₃N₄'s was at 100 K.", "at_300_k_w_per_m_k": 1.24, "along_x_y_and_z_at_300_k_w_per_m_k": [1.3, 1.32, 1.11], "by_temperature_w_per_m_k": {"100 K": 0.454, "150 K": 0.732, "200 K": 0.951, "250 K": 1.12, "300 K": 1.24, "400 K": 1.41, "500 K": 1.51, "600 K": 1.57}}, "dielectric_response": {"method": "Perturbation theory in r²SCAN+rVV10 by our DFT code, on a shifted 2×2×2 mesh, with the ions' part from the harmonic modes at Γ. One soft mode can dominate that part in a cell.", "known_error": "These weren't themselves checked against measurements. In 356 oxide cells both constants were a median 2% above those of a method in VASP, whose static constant erred by about 25% against measured oxides. That one was 1.6 to 1.8 times too high for five of nine films with much La or Zr, and only 0.4 to 0.6 of the four highest measured constants, those of Nb₂O₅, SrTa₂O₆, LaLuO₃ and a bismuth borate.", "electronic_dielectric_constant": 3.5, "static_dielectric_constant": 8.31, "mean_born_charges_e": {"Al": 2.78, "N": -2.31, "O": -1.95, "Si": 3.21}}, "run_times": ["r²SCAN+rVV10 relaxation, perturbation theory with a field and Allen–Feldman sums in our DFT code (97 atoms): 387 s on 16 vCPUs (AMD EPYC)."]}